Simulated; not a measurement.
{"molecule": "Co(acac)(CO)", "what": "The cross section and rate for the ionisation of (acetylacetonato)(carbonyl)cobalt by electrons, with its polarisability, in the gas", "formula": "C6H7CoO3", "ligands": {"acac": "acetylacetonato", "CO": "carbonyl"}, "about": "Each species is calculated as one molecule in vacuum, in its lowest form found. Molecules are chosen to fill series, and some have never been made.", "series": ["The ions of M(acac)(CO), in the gas", "The ions of Co(CO)X, in the gas", "The ions of Co(acac)L (L neutral), in the gas"], "method": {"structure": "The lowest form found of the neutral, a triplet, from starts that the learned potential OrbMol-v2 proposed. It was relaxed in ωB97X-D3(BJ), in PySCF.", "cross_section": "The binary-encounter-Bethe (BEB) model of Kim and Rudd (Phys. Rev. A 50, 3954), a formula with no fitted constant, on the binding and kinetic energies of Hartree–Fock orbitals from PySCF 2.15.1. Those are in def2-TZVP. The level with the largest share (75%) of the orbital that ωB97X-D3(BJ)'s ion lacks is moved to ωB97M-V's vertical ionisation energy, as is any that lies above that, and the others keep Hartree–Fock's energies, which are often too deep. The rates depend strongly on those levels, so they're rougher than the peak. It's the total over all the ions that a collision gives, but leaves out excitation followed by autoionisation. Orbitals of like energies are listed together. Atoms beyond Ne have that basis uncontracted, and SBKJC core potentials, after Huo and Kim (Chem. Phys. Lett. 319, 576). Ionisation from those cores is left out.", "on_G₀W₀'s_levels": "The same sum, on ωB97X-D3(BJ)'s orbitals in that basis, with their binding energies from PySCF's G₀W₀ (density-fitted, by analytic continuation), and with no level moved. Each estimates a band of the photoelectron spectrum, without spin–orbit coupling, though beyond about 20 eV a real band often breaks up into satellites. Levels that DFT puts deeper than 40 eV only keep DFT's energies, and are marked so. A level's make-up is Löwdin's, in the free atoms' orbitals. Each spin has levels of its own, which only roughly stand for the ion's multiplets.", "dipole_and_polarisability": "ωB97M-V without its VV10 term, in PySCF, with all electrons in x2c-TZVPPall and diffuse functions. The polarisability is the electronic part alone, from the dipole in small static fields."}, "checks_against_measurements": ["On 1 measured peak cross section of a transition metal's compound, BEB on Hartree–Fock's levels is off by 0.30 Å² (2.0%), but that is too few to judge. BEB on G₀W₀'s levels is off by 9.7%.", "The rates, and the cross sections away from the peak, aren't checked.", "On 23 measured first photoelectron bands of transition metals' compounds (mostly closed shells), G₀W₀ is off by a mean of 0.25 eV (2.6%) and at most 0.7 eV, which passes the limit of 5% that was set beforehand. Their deeper levels aren't checked.", "On 16 measured polarisabilities (of hydrides, halides, three metallocenes and OsO4), ωB97M-V is off by a mean of 0.31 Å³ (3.6%), which passes the limit of 6% that was set beforehand, as do its trends. It had no case like this one, so this counts as unchecked."], "vertical_ionisation_energy_eV": {"ωB97M-V": 7.61, "PBE0-D3(BJ)": 7.61, "r²SCAN-D4": 7.76, "B2GP-PLYP-D3(BJ)": 8.16}, "Hartree–Fock_orbitals_[binding_eV,kinetic_eV,electrons]": [[8.6, 86.9, 1], [8.9, 38.8, 1], [9.1, 154.1, 1], [9.3, 101.3, 1], [10.5, 96.5, 1], [11.4, 186.9, 1, "moved to the ionisation energy"], [11.5, 65.5, 1], [12.4, 78.8, 1], [12.7, 57.1, 1], [12.9, 106.8, 1], [13.4, 113.7, 2], [13.7, 62.6, 1], [13.8, 161.2, 1], [14.1, 40.9, 1], [14.5, 142.9, 1], [14.7, 33.9, 1], [14.7, 93.3, 1], [14.8, 120.6, 1], [15.0, 44.6, 1], [15.0, 82.0, 1], [15.2, 29.1, 1], [15.2, 34.7, 1], [15.7, 123.2, 1], [16.0, 30.6, 1], [16.0, 36.4, 1], [16.1, 48.4, 2], [16.5, 31.1, 1], [16.5, 35.4, 1], [16.9, 59.8, 2], [17.4, 48.7, 1], [17.6, 54.7, 3], [17.9, 38.3, 1], [18.1, 58.9, 1], [18.2, 49.9, 1], [18.8, 82.4, 1], [19.8, 52.7, 1], [19.9, 58.4, 1], [21.7, 46.9, 1], [21.7, 52.8, 1], [21.8, 67.3, 2], [25.8, 37.6, 2], [27.4, 40.0, 2], [28.7, 44.4, 2], [37.1, 70.1, 4], [40.8, 77.7, 2], [74.9, 113.2, 3], [82.7, 115.3, 3], [118.6, 59.8, 1], [125.2, 60.5, 1], [306.9, 436.0, 12], [559.8, 794.4, 6]], "BEB_cross_section_Å²": {"8 eV": 0.0112, "10 eV": 0.268, "12 eV": 0.756, "15 eV": 1.78, "20 eV": 4.91, "30 eV": 10.7, "50 eV": 16.4, "70 eV": 18.4, "100 eV": 18.9, "200 eV": 16.3, "500 eV": 10.4, "1000 eV": 6.52}, "its_peak": {"eV": 94, "Å²": 18.9}, "BEB_rate_coefficient_for_Maxwellian_electrons_m³_per_s": {"kT = 2 eV": {"value": 4.1e-16, "with_the_methods'_highest_and_lowest_ionisation_energies": [3.9e-16, 4.1e-16]}, "kT = 3 eV": {"value": 3e-15, "with_the_methods'_highest_and_lowest_ionisation_energies": [2.9e-15, 3e-15]}, "kT = 5 eV": {"value": 1.9e-14, "with_the_methods'_highest_and_lowest_ionisation_energies": [1.9e-14, 1.9e-14]}, "kT = 10 eV": {"value": 1.1e-13, "with_the_methods'_highest_and_lowest_ionisation_energies": [1.1e-13, 1.1e-13]}}, "on_G₀W₀'s_levels": {"G₀W₀_levels_[binding_eV,kinetic_eV,electrons,make-up]": [[7.7, 159.9, 1, "69% Co 3d"], [8.0, 188.7, 1, "88% Co 3d"], [8.1, 88.5, 1, "40% C 2p, 31% O 2p"], [8.2, 126.9, 1, "43% O 2p, 35% Co 3d"], [8.5, 50.6, 1, "57% C 2p, 35% O 2p"], [8.6, 139.0, 1, "64% Co 3d, 25% C 2p"], [9.3, 172.5, 1, "68% Co 3d, 20% O 2p"], [9.3, 196.8, 1, "88% Co 3d"], [9.7, 182.9, 1, "84% Co 3d"], [10.0, 74.0, 1, "56% O 2p, 28% C 2p"], [10.2, 151.8, 1, "62% Co 3d"], [10.7, 112.3, 1, "34% Co 3d, 33% O 2p"], [11.0, 61.3, 1, "68% O 2p"], [11.1, 129.6, 1, "48% Co 3d, 33% O 2p"], [12.3, 53.7, 1, "54% O 2p, 28% C 2p"], [12.4, 60.6, 1, "50% O 2p, 26% C 2p"], [13.0, 43.0, 2, "41% C 2p, 33% O 2p"], [13.6, 37.1, 2, "55% C 2p, 30% H 1s"], [13.8, 48.9, 2, "45% C 2p, 23% O 2p"], [14.3, 30.9, 2, "55% C 2p, 36% H 1s"], [14.5, 46.7, 2, "50% C 2p, 36% O 2p"], [15.0, 31.5, 4, "59% C 2p"], [15.5, 52.8, 1, "31% C 2p, 28% C 2s"], [15.5, 63.5, 1, "31% C 2p, 24% O 2p"], [15.9, 55.0, 4, "65% O 2p, 30% C 2p"], [16.1, 38.5, 2, "54% C 2p"], [16.2, 50.8, 1, "42% O 2p, 38% C 2p"], [16.4, 57.9, 1, "41% O 2p, 36% C 2p"], [17.6, 55.7, 2, "45% O 2p"], [19.1, 67.8, 2, "47% O 2p, 23% C 2s"], [19.2, 47.7, 2, "40% C 2p, 27% C 2s"], [22.5, 38.6, 2, "44% C 2s, 30% C 2p"], [23.8, 41.0, 2, "48% C 2s, 22% C 2p"], [24.5, 45.4, 2, "54% C 2s, 22% C 2p"], [31.3, 70.7, 4, "57% O 2s"], [34.8, 78.8, 2, "58% O 2s"], [66.4, 113.5, 3, "100% Co 3p", "DFT's"], [69.4, 114.7, 3, "100% Co 3p", "DFT's"], [104.5, 59.8, 1, "98% Co 3s", "DFT's"], [107.3, 60.2, 1, "98% Co 3s", "DFT's"], [280.8, 435.4, 12, "99% C 1s", "DFT's"], [523.5, 793.8, 6, "100% O 1s", "DFT's"]], "BEB_cross_section_Å²": {"8 eV": 0.0105, "10 eV": 0.49, "12 eV": 1.32, "15 eV": 3.03, "20 eV": 7.43, "30 eV": 14.3, "50 eV": 20.7, "70 eV": 22.6, "100 eV": 22.8, "200 eV": 19.4, "500 eV": 12.2, "1000 eV": 7.62}, "its_peak": {"eV": 88, "Å²": 23.0}, "BEB_rate_coefficient_for_Maxwellian_electrons_m³_per_s": {"kT = 2 eV": 7.2e-16, "kT = 3 eV": 4.8e-15, "kT = 5 eV": 2.9e-14, "kT = 10 eV": 1.5e-13}, "agreement": "Its first level, at 7.70 eV, is 1% above ωB97M-V's vertical ionisation energy. Its peak is 22% above that on Hartree–Fock's levels, and its rate at kT = 3 eV is 63% above theirs."}, "in_ωB97M-V": {"dipole_moment_D": 1.88, "mean_polarisability_Å³": 17.1}, "atoms_in_ωB97X-D3(BJ)_Å": "Co 0.000 0.000 0.000; C 3.387 -2.242 -1.099; C 2.064 -1.527 -1.240; O 1.627 -0.984 -0.167; C 1.421 -1.501 -2.484; C 0.183 -0.868 -2.759; C -0.372 -0.939 -4.166; O -0.526 -0.232 -1.926; H 3.292 -3.024 -0.330; H 3.725 -2.695 -2.040; H 4.145 -1.527 -0.743; H 1.915 -2.011 -3.312; H 0.272 -1.505 -4.851; H -0.502 0.086 -4.548; H -1.370 -1.402 -4.132; C -1.369 0.980 0.666; O -2.247 1.598 1.054", "run_times": ["ωB97X-D3(BJ) relaxations of a neutral species, with its vibrations, and its single points in four functionals and with spin–orbit coupling, and its ions at that structure, its Hartree–Fock orbitals and its dipole in small fields, in PySCF (17 atoms): 3,289 s on 8 vCPUs (AMD EPYC).", "ωB97X-D3(BJ) single points of a neutral and its cation, with the neutral's Hartree–Fock orbitals and G0W0 levels, in PySCF (17 atoms): 483 s on 8 vCPUs (Intel Xeon)."]}